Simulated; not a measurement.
{"formula": "MgF2", "space_group": "Pbcn", "property": "point defect", "of": {"defect": "Cu on Mg's site"}, "method": {"name": "r²SCAN supercell at one k-point, searched from several starting structures in PBEsol, corrected for its size, and set against HSE06's band edges", "program": "VASP 6.6.1, with our DFT code for the band edges and the permittivity, and pydefect 0.10.1 for the correction", "known_error": "Twenty-four acceptors' levels were 0.26 eV from measured ones on average, and mostly too deep; formation energies were 0.5 eV off for Schottky and Frenkel pairs, nearly all in halides, and a like calculation of neutral oxygen vacancies was 0.8 eV off."}, "notes": ["Charges from +1 to −3 were calculated, in a supercell of 96 atoms whose images lie 10.7 Å apart. There, at one mean-value k-point, away from Γ, VASP relaxed 15 defect structures with PBEsol, and then, with r²SCAN, the best at each charge that the defect held. A relaxation stops, often at its first step in the second functional, once it is predicted to gain under 4 meV more in the first or 8 meV in the second, and that gain is counted. One that runs out of steps may have up to 50 meV left. The size correction (after Kumagai and Oba) uses a static permittivity of 5.3 to 5.5 by axis.", "Each charge's spin was chosen in PBEsol, at a k-point that splits degenerate levels, so a higher one may be the true one. Only the nearest neighbours are listed, so longer bonds may be left out.", "The remaining notes are on the crystal's structure and ground state.", "The gap of a halide in r²SCAN is typically 25 to 35% too narrow, by our tests."], "caution": "Some of these results are doubtful; see the notes after them.", "structure": {"cell": {"a": 4.582, "b": 5.554, "c": 5.045}, "sites": [["Mg", "4c", 0, 0.1565, 0.25], ["F", "8d", 0.2297, 0.1151, 0.5822]], "relaxed_in": "r²SCAN", "starting_structure": "a calculated one from the Materials Cloud three-dimensional crystals database, as copied in the data set Massive Atomic Diversity"}, "values": {"stable_charges": null, "transition_levels": null, "formation_energy_with_fermi_level_at_valence_band_top_eV": null, "formation_energy_with_fermi_level_in_mid_gap_eV": null}, "ground_state": {"method": "r²SCAN", "program": "our DFT code", "energy_above_hull_meV_per_atom": 7, "magnetic_order": "none"}, "notes_on_the_results": {"notes": ["The band edges are HSE06's, by our DFT code, 9.7 eV apart. Aligned by the mean electrostatic potential, HSE06's valence-band top lies 1.11 eV below r²SCAN's, and its conduction-band bottom 0.31 eV above r²SCAN's, whose gap is 8.25 eV with the supercell's settings. Unless it is said below, a deep level stays put while those edges move, so its depth changes by that edge's shift.", "The defect's levels aren't settled, since at a charge of +1 a run didn't finish or didn't settle.", "The study goes on without counting those runs of the defect, so none of the numbers below is settled. As the Fermi level rises through the gap, the defect's charge goes from +1 to 0, then −1. (+1/0) lies 2.65 eV above the valence-band top and 7.01 eV below the conduction-band bottom. (0/−1) lies 6.51 eV above the valence-band top and 3.15 eV below the conduction-band bottom. A missing state could only deepen the acceptor level.", "At a charge of −1, it has 6 F at 2.08 to 2.26 Å, where Mg had 6 F at 1.96 to 2.02 Å. At a charge of 0, with one unpaired electron and 82% of the atoms' spin on one Cu, it has 6 F at 1.92 to 2.12 Å, where Mg had 6 F at 1.96 to 2.02 Å. At a charge of +1, with two unpaired electrons and 60% of the atoms' spin on one Cu, it has 6 F at 1.92 Å, where Mg had 6 F at 1.96 to 2.02 Å.", "Formation energy, not settled: 0.38 eV with the Fermi level in mid-gap (−2.28 eV at the valence-band top and −2.77 eV at the conduction-band bottom), under the conditions of growth that favour the defect most, with chemical potentials, counted from the elements at 0 K, of −3.32 eV for Cu and −9.30 eV for Mg, in equilibrium with solid CuF₂ from the Materials Project. Where the energy is below zero, the defect would form until it had moved the Fermi level.", "At a charge of −1 the defect can capture a hole from the valence-band top, which frees 6.51 eV. Its luminescence isn't settled, since its levels aren't, so these numbers are only for information. The atoms then move, by 2.1 amu^½ Å in mass-weighted distance, and give 1.84 eV to phonons, so the emission peaks at 4.67 eV. Of that relaxation, 0.65 eV is the correction for the cell's size, mostly for the ions' polarisation beyond it. The motion and its forces are only those within the cell. By the forces that set off that motion, the phonons' mean energy is 55 meV, and so the Huang–Rhys factor is 33. That makes the band 0.75 eV wide at half its height in the cold, and 0.85 eV at 300 K. The two states' parabolas cross 3.0 eV up, which is the classical barrier to capture without light. Any error in HSE06's gap passes into these energies.", "At a charge of +1 at least one starting structure didn't settle, or rearranged the whole cell, and is left out. Where Cu has a partly filled d or f shell, its levels are less sure, since r²SCAN misplaces such a shell.", "The remaining notes are on the crystal's structure and ground state.", "The crystal lies 7 meV per atom above another structure of this formula, one from the Materials Project in space group P4_2/mnm."]}, "run_times": {"this_property": ["Our DFT code, r²SCAN single point (12 atoms, 72 k-points): 3 s on 4 vCPUs (AMD EPYC 9R05).", "Our DFT code, HSE06 single point with band energies (12 atoms, 54 k-points, bands at 1 k-point): 17 s on 16 vCPUs (AMD EPYC).", "Our DFT code, r²SCAN single point with band energies (12 atoms, 192 k-points, bands at 4 k-points): 9 s on 4 vCPUs (AMD EPYC).", "Our DFT code, r²SCAN DFPT Γ-point phonons, permittivity and Born charges with their ground state (12 atoms, 72 k-points, further k-points of its own for the field's response): 13 s on 16 vCPUs (AMD EPYC).", "pydefect, finite-size charge corrections, 14 runs: 2 to 3 s each on 4 vCPUs (AMD EPYC), summing to 41 s.", "Its runs, timed or not, include those on the perfect crystal, and any on an element, but not those behind its hull of competing phases."]}}